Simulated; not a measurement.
{"formula": "NiIrSbO6", "space_group": "P4_2nm", "property": "electronic permittivity and Born charges", "method": {"name": "HSE06 perturbation theory, with the ions held, on the structure from r²SCAN+U (U = 2.4 eV on Ni), in its magnetic order", "program": "dft", "known_error": "In our tests of HSE06 on 15 magnetic insulators, beside four in which it gave no value or didn't finish, the electronic permittivity was typically 6% from the measured one, and no crystal's mean error was much over 10%, except in two compounds of Eu, whose values were 20 and 51% too high, but no tested crystal had a moment on a 4d or 5d metal."}, "notes": ["The indices and the reflectance, at normal incidence, hold well below the gap and above the vibrations, and the polarisability is by Clausius and Mossotti's relation. A single permittivity is a mean over directions, and the single index and the reflectance follow from the mean electronic permittivity. The principal indices are listed lowest first, and the birefringence is their spread.", "Tensors have x along a and y in the plane of a and b, and a Born tensor is that of the atom at its site's listed position, with a row for each direction of the field. An element's sites are numbered in the structure's order.", "The structure's stability wasn't tested in HSE06.", "The values leave out spin–orbit coupling.", "The remaining notes are on the crystal's structure and ground state.", "The magnetic orders were compared without spin–orbit coupling, which is strong on Ir, and can change which is lowest.", "r²SCAN+U can choose the wrong magnetic order, or give one to a crystal that really has none."], "caution": "Some of these results are doubtful; see the notes after them.", "structure": {"cell": {"a": 4.574, "c": 9.334}, "sites": [["Ni", "2a", 0, 0, 0], ["Ir", "2a", 0, 0, 0.3356], ["Sb", "2a", 0, 0, 0.6685], ["O", "4c", 0.1909, 0.1909, 0.4981], ["O", "4c", 0.1934, 0.1934, 0.1701], ["O", "4c", 0.2015, 0.2015, 0.8314]], "relaxed_in": "r²SCAN+U (U = 2.4 eV on Ni)", "starting_structure": "a calculated one from the Alexandria database"}, "values": {"electronic_permittivity": 6.75, "refractive_index": 2.6, "principal_refractive_indices": [2.551, 2.551, 2.691], "birefringence": 0.14, "reflectance_below_the_gap": 0.197, "electronic_polarisability_Å3_per_formula_unit": 15.3, "electronic_permittivity_tensor": [[6.51, 0, 0], [0, 6.51, 0], [0, 0, 7.24]], "born_charges_e": [{"site": "Ni", "mean": 2.1, "tensor": [[2.02, -0.22, 0], [-0.22, 2.02, 0], [0, 0, 2.26]]}, {"site": "Ir", "mean": 5.93, "tensor": [[5.9, -1.68, 0], [-1.68, 5.9, 0], [0, 0, 6.0]]}, {"site": "Sb", "mean": 5.88, "tensor": [[5.64, -0.5, 0], [-0.5, 5.64, 0], [0, 0, 6.35]]}, {"site": "O1", "mean": -1.99, "tensor": [[-1.55, -0.37, -0.85], [-0.37, -1.55, -0.85], [-0.41, -0.41, -2.85]]}, {"site": "O2", "mean": -2.38, "tensor": [[-2.19, -0.86, 0.63], [-0.86, -2.19, 0.63], [1.08, 1.08, -2.75]]}, {"site": "O3", "mean": -2.59, "tensor": [[-3.03, -1.82, -0.58], [-1.82, -3.03, -0.58], [-0.33, -0.33, -1.7]]}]}, "ground_state": {"method": "r²SCAN+U", "program": "dft", "energy_above_hull_meV_per_atom": 34, "magnetic_order": "antiferromagnetic"}, "notes_on_the_results": {"notes": ["Where the gap without exact exchange is narrow or closed, as it is here, HSE06's electronic permittivity can be far off.", "The remaining notes are on the crystal's structure and ground state.", "The crystal has moments on Ir, which has no U, and in our tests on such compounds the gap in r²SCAN+U was typically a third of HSE06's."]}, "run_times": {"this_property": ["HSE06 single point (36 atoms, 32 k-points, spin-polarised): 89 s on 16 vCPUs (AMD EPYC).", "HSE06 DFPT permittivity and Born charges with their ground state (36 atoms, 32 k-points, further k-points of its own for the field's response, spin-polarised): 9.4 min on 32 vCPUs (Intel Xeon).", "Together these used 5.4 vCPU-hours."]}}